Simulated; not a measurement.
{"material": "Y2Rh3Ge", "space_group": "R-3m (166)", "method": "Plane-wave PAW DFT in our DFT code, on a perfect, fully ordered crystal, which may really be disordered, or stable only at another pressure or temperature. The main method, r²SCAN, relaxed it at 0 K within its space group, and searched its primitive cell for a lower electronic or magnetic state. Its Fermi surface is in r²SCAN, PBEsol, LAK (the meta-GGA of Lebeda, Aschebrock and Kümmel), HSE06 and r²SCAN with spin–orbit coupling, all from that structure and any moments, with no further search. Spin–orbit coupling is left out unless it's named. The interpolated bands were cut into sheets at a row of energies, for a thermal mean at 295 K, and Chambers's formula was summed over the electrons' semiclassical orbits on them, without magnetic breakdown. Except in any section on phonons, the scattering isn't calculated. Every state is assumed to have either the same mean free path λ or the same relaxation time, whose size then cancels from the weak-field Hall coefficient.", "definitions": "The Hall tensor R is that of E = (R B) × J, and is negative for electrons. Its mean is a third of its trace. The Hall density is 1/|eR|, from that mean, and counts the carriers only for a single round pocket. ρλ is the resistivity times an equal path, and its mean is that of the mean conductivity. The Hall mobility is the size of the mean R over the mean resistivity, so in an anisotropic metal it mixes directions. It's left out where the anisotropy is extreme, or puts it above the mobility for every choice of axes. The ballistic conductance is per area of the named plane. x lies along a, y in the plane of a and b, and z at right angles to both.", "tests": "Our tests, as shares of a Hall tensor's largest component (or of 0.5e-10 m³/C, if that is more), for assumed scattering: in the main method, finer meshes and sheets moved about 4,000 metals' tensors at 0 K by a median 0.3%, about one in 100 by over 10%, and the worst by 56%. Our own sum over the triangles stands in for the orbits where the usual sheets failed, where ρλ differs over tenfold between directions, or where the tensors at 0 and 295 K lie very far apart. In PBEsol, VASP with BoltzTraP2 repeated 131 cells of up to 8 atoms within a median 2.5% for equal paths and 5% for equal times, though a tenth were over about 20% off, and the worst 73%. The finer settings moved the mean transverse magnetoresistance at 100 T nm by a median 0.3% of itself and up to 20%, where it's over 0.001%. HSE06's k-mesh is twice as coarse as the others', and neither it nor the phonons' meshes were tested.", "lab_check": "Our Hall coefficients missed their lab check, which was fixed beforehand for equal paths. In 15 nonmagnetic compounds at room temperature, two of them silicides and none an aluminide, the main method's differed from the measured ones by a median 59%, with one sign wrong, and 5 of 14 elements' signs were wrong too. For equal times the compounds' differed by 57%, with no sign wrong. With the phonons' own scattering they differed by 39%, with no sign wrong, in the 14 that gave a value. Most of the measurements are of films or were read off figures, and three doubtful ones were left out. Other studies of three of our worst misses, which we looked for only afterwards, differ from those used by up to tenfold and lie nearer to ours, so these figures may overstate our errors up to twofold.", "doubts": ["Some of these results are doubtful; see the notes after them."], "with_the_phonons'_scattering": "Its phonons weren't calculated, so its stability is unchecked too.", "Hall_coefficient_at_295_K_for_assumed_scattering_1e-10_m3_C": {"r²SCAN": {"equal_mean_free_paths": {"field along a": -1.5, "field along c": 3.04, "mean": 0.015}, "equal_relaxation_times": {"field along a": -1.5, "field along c": 3.08, "mean": 0.027}}, "PBEsol": {"equal_mean_free_paths": {"field along a": -1.46, "field along c": 2.95, "mean": 0.009}, "equal_relaxation_times": {"field along a": -1.49, "field along c": 3.37, "mean": 0.129}}, "LAK": {"equal_mean_free_paths": {"field along a": -1.52, "field along c": 3.25, "mean": 0.073}, "equal_relaxation_times": {"field along a": -1.47, "field along c": 2.91, "mean": -0.006}}, "HSE06": {"equal_mean_free_paths": {"field along a": -1.34, "field along c": 3.35, "mean": 0.22}, "equal_relaxation_times": {"field along a": -1.1, "field along c": 4.0, "mean": 0.6}}, "r²SCAN with spin–orbit coupling": {"equal_mean_free_paths": {"field along a": -1.51, "field along c": 3.0, "mean": -0.011}, "equal_relaxation_times": {"field along a": -1.5, "field along c": 3.0, "mean": -0.004}}}, "its_mean_for_equal_paths": {"sign": "It's within 0.05e-10 m³/C of zero in at least one method, so its sign is unsure.", "range_across_methods_1e-10_m3_C": 0.231, "as_percent_of_their_mean_size": 350.0}, "by_band_in_r²SCAN_for_equal_paths": {"about": "The bands near the Fermi level, upwards in energy, but for those with next to no part. Two that a screw axis sticks together on a face of the zone count as one.", "bands": [{"percent_of_the_conductivity": 0.7, "part_of_the_mean_Hall_coefficient_1e-10_m3_C": 0.395}, {"percent_of_the_conductivity": 9.9, "part_of_the_mean_Hall_coefficient_1e-10_m3_C": 1.29}, {"percent_of_the_conductivity": 77.3, "part_of_the_mean_Hall_coefficient_1e-10_m3_C": -0.62}, {"percent_of_the_conductivity": 12.0, "part_of_the_mean_Hall_coefficient_1e-10_m3_C": -1.05}]}, "magnetoresistance": {"about": "The rise of the resistivity in a field, in % and to no finer than 0.001, for equal paths. It depends only on the field times the path. A mean is over fields and currents along x, y and z. These values have no lab check.", "transverse_mean": {"r²SCAN": {"100 T nm": 0.71, "1000 T nm": 25.0}, "PBEsol": {"100 T nm": 0.74, "1000 T nm": 25.0}, "LAK": {"100 T nm": 0.7, "1000 T nm": 26.0}, "HSE06": {"100 T nm": 0.63, "1000 T nm": 25.0}, "r²SCAN with spin–orbit coupling": {"100 T nm": 0.68, "1000 T nm": 25.0}}, "longitudinal_mean": {"r²SCAN": {"100 T nm": 0.44, "1000 T nm": 19.0}, "PBEsol": {"100 T nm": 0.45, "1000 T nm": 18.0}, "LAK": {"100 T nm": 0.44, "1000 T nm": 19.0}, "HSE06": {"100 T nm": 0.42, "1000 T nm": 19.0}, "r²SCAN with spin–orbit coupling": {"100 T nm": 0.43, "1000 T nm": 19.0}}, "in_r²SCAN_at_100_T_nm": {"field along x": {"current along x": 0.54, "current along y": 0.82, "current along z": 0.4}, "field along y": {"current along x": 0.82, "current along y": 0.54, "current along z": 0.4}, "field along z": {"current along x": 0.9, "current along y": 0.9, "current along z": 0.25}}}, "Fermi_surface": {"r²SCAN": {"rho_lambda_1e-16_ohm_m2": {"along a": 20.1, "along c": 8.17, "mean": 13.5}, "mean_speed_1e5_m_s": 5.24, "ballistic_conductance_1e15_S_m2": {"(0001)": 0.753, "(10-10)": 0.438, "(11-20)": 0.423, "(10-11)": 0.495}}, "PBEsol": {"rho_lambda_1e-16_ohm_m2": {"along a": 20.3, "along c": 7.92, "mean": 13.3}, "mean_speed_1e5_m_s": 4.98, "ballistic_conductance_1e15_S_m2": {"(0001)": 0.77, "(10-10)": 0.436, "(11-20)": 0.421, "(10-11)": 0.499}}, "LAK": {"rho_lambda_1e-16_ohm_m2": {"along a": 19.9, "along c": 8.29, "mean": 13.6}, "mean_speed_1e5_m_s": 5.22, "ballistic_conductance_1e15_S_m2": {"(0001)": 0.745, "(10-10)": 0.439, "(11-20)": 0.425, "(10-11)": 0.495}}, "HSE06": {"rho_lambda_1e-16_ohm_m2": {"along a": 20.8, "along c": 8.26, "mean": 13.8}, "mean_speed_1e5_m_s": 6.01, "ballistic_conductance_1e15_S_m2": {"(0001)": 0.743, "(10-10)": 0.425, "(11-20)": 0.413, "(10-11)": 0.483}}, "r²SCAN with spin–orbit coupling": {"rho_lambda_1e-16_ohm_m2": {"along a": 20.3, "along c": 8.17, "mean": 13.6}, "mean_speed_1e5_m_s": 5.16, "ballistic_conductance_1e15_S_m2": {"(0001)": 0.752, "(10-10)": 0.434, "(11-20)": 0.419, "(10-11)": 0.493}}}, "at_0_K": {"Hall_coefficient_1e-10_m3_C": {"r²SCAN": {"equal_mean_free_paths": {"field along a": -1.56, "field along c": 3.06, "mean": -0.02}, "equal_relaxation_times": {"field along a": -1.52, "field along c": 3.1, "mean": 0.022}}}, "largest_change_of_a_component_with_finer_meshes_and_sheets_in_r²SCAN": {"equal_mean_free_paths": {"1e-10_m3_C": 0.001, "percent_of_the_largest_component": 0.0}, "equal_relaxation_times": {"1e-10_m3_C": 0.003, "percent_of_the_largest_component": 0.1}}}, "copper_calculated_likewise": {"Hall_coefficient_at_295_K_1e-10_m3_C": {"with_the_phonons'_scattering": {"r²SCAN": -0.399, "PBEsol": -0.389, "RPBE": -0.477}, "equal_mean_free_paths": {"r²SCAN": -0.357, "PBEsol": -0.358, "LAK": -0.35, "HSE06": -0.375}, "equal_relaxation_times": {"r²SCAN": -0.452, "PBEsol": -0.453, "LAK": -0.444, "HSE06": -0.472}}, "transverse_magnetoresistance_at_100_T_nm_percent": {"r²SCAN": 0.027, "PBEsol": 0.027, "LAK": 0.027, "HSE06": 0.028}}, "structure_in_r²SCAN": {"conventional_cell": {"lengths_A": [5.5703, 5.5703, 11.826], "angles_deg": [90.0, 90.0, 120.0]}, "primitive_vectors_A": [[2.7852, 1.608, 3.942], [-2.7852, 1.608, 3.942], [0.0, -3.216, 3.942]], "fractional_sites": [["Y", 0.3707, 0.3707, 0.3707], ["Y", 0.6293, 0.6293, 0.6293], ["Rh", 0.0, 0.0, 0.5], ["Rh", 0.5, 0.0, 0.0], ["Rh", 0.0, 0.5, 0.0], ["Ge", 0.0, 0.0, 0.0]]}, "notes_on_the_results": {"doubts": ["In r²SCAN its bands' parts of the mean Hall coefficient for equal paths nearly cancel, so unequal scattering could change even its sign.", "In r²SCAN its ρλ differs 2.5-fold between directions, so a polycrystal's Hall coefficient can lie far from this mean."]}, "run_times": ["r²SCAN relaxation of the crystal, with a search for lower electronic states, in our DFT code (6 atoms): 70 s on 32 vCPUs (AMD EPYC).", "r²SCAN Fermi sheets at 295 K, with their orbits in a magnetic field, in our DFT code (6 atoms): 204 s on 16 vCPUs (AMD EPYC 9755).", "r²SCAN Fermi sheets at 0 K, with their orbits in a magnetic field, in our DFT code, 2 runs (6 atoms): 35 to 49 s each on 16 vCPUs (AMD EPYC, Intel Xeon).", "PBEsol Fermi sheets at 295 K, with their orbits in a magnetic field, in our DFT code (6 atoms): 75 s on 16 vCPUs (Intel Xeon).", "LAK Fermi sheets at 295 K, with their orbits in a magnetic field, in our DFT code (6 atoms): 128 s on 16 vCPUs (Intel Xeon).", "HSE06 Fermi sheets at 295 K, with their orbits in a magnetic field, in our DFT code (6 atoms): 88 s on 16 vCPUs (Intel Xeon).", "r²SCAN with spin–orbit coupling Fermi sheets at 295 K, with their orbits in a magnetic field, in our DFT code (6 atoms): 91 s on 16 vCPUs (AMD EPYC)."]}